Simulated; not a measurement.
{"formula": "KNa2CuBr4", "space_group": "Cmcm", "property": "Bader charges", "method": {"name": "r²SCAN+rVV10, with Bader's analysis of the density", "program": "our DFT code", "known_error": "In our tests on over 100 crystals, our DFT code's and VASP's mean charges of an element differed by 0.01 e in the median, and by about 0.3 e at most, in perchlorates, where our DFT code's match a calculation with all the electrons."}, "notes": ["Sites are numbered by element in the order of the structure's list, and are given only where an element's atoms differ by 0.05 e or more.", "A Bader charge is not an oxidation state: in a salt it's usually smaller, and in an alloy it also counts how the atoms share the space.", "Our own script averages the atoms' charges, and gives any maximum of the density on a bond between two like atoms of a non-metal or metalloid to those atoms.", "The remaining notes are on the crystal's structure and ground state.", "r²SCAN binds monovalent Cu in halides too weakly against divalent Cu and the metal, by 0.3 to 0.5 eV for each Cu atom in our tests against measurement. So it makes the real CuCl, CuBr and CuI unstable, and halides with less Cu too stable.", "r²SCAN+rVV10 puts Cu's and Ag's filled d levels too high, so such a compound's gap is typically 1 to 2 eV too narrow, and can close."], "structure": {"cell": {"a": 4.161, "b": 14.099, "c": 14.589}, "sites": [["K", "4c", 0, 0.1146, 0.25], ["Na", "8f", 0, 0.3707, 0.0542], ["Cu", "4c", 0, 0.8405, 0.25], ["Br", "4a", 0, 0, 0], ["Br", "4c", 0, 0.4352, 0.25], ["Br", "8f", 0, 0.2656, 0.6178]], "relaxed_in": "r²SCAN+rVV10", "starting_structure": "a calculated one from the Alexandria database"}, "values": {"mean_charges_e": {"K": 0.85, "Na": 0.87, "Cu": 0.5, "Br": -0.77}, "charges_of_unlike_sites_e": {"Br1": -0.86, "Br2": -0.7, "Br3": -0.76}, "mean_basin_volumes_Å3": {"K": 21.6, "Na": 9.4, "Cu": 15.4, "Br": 39.5}}, "ground_state": {"method": "r²SCAN+rVV10", "program": "our DFT code", "energy_above_hull_meV_per_atom": 22, "magnetic_order": "none"}, "run_times": {"this_property": ["Our DFT code, r²SCAN+rVV10 single point with Bader charges (16 atoms, 96 k-points): 12 s on 16 vCPUs (Intel Xeon)."]}}